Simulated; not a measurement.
{"formula": "Sr8PdIn2", "space_group": "C2/m", "property": "relaxed structure and formation energy", "method": {"name": "r²SCAN", "program": "dft", "known_error": "On alloys and other crystals with few anions or none in our tests, it missed measured formation enthalpies by 0.05 eV per atom and volumes by 1.5% on average. Its competing phases and elements may have used any of our builds. Put on one zero, their energies agreed within 0.13 meV per atom in nine of ten, but about one magnetic run in fifty ended in another state."}, "notes": ["A learned potential took the relaxation's first steps, and DFT finished it. No distortion of lower symmetry was looked for, except any that an order of spins or orbitals brings, so the crystal may be unstable against one.", "The hull is built from a list of measured and predicted phases of these elements, in the same method. Most of those were relaxed by a learned potential and then loosely by DFT, which in a few left the potential's cell as it was.", "In our tests the cohesive energies of 22 transition metals missed by 0.4 eV per atom on average, and a compound carries its elements' errors in proportion.", "The states at the Fermi level are averaged over about 0.1 eV.", "A label such as Sr1 counts that element's sites, in the structure's order.", "The formation energy is relative to fcc Sr (ferromagnetic in r²SCAN, unlike the real metal; the moments lower that metal by about 8 meV per Sr atom), fcc Pd (ferromagnetic in r²SCAN, unlike the real metal; the moments lower that metal by about 10 meV per Pd atom) and tetragonal In.", "Our list of phases has no other structure of this formula, so none was compared."], "caution": "Some of these results are doubtful; see the notes after them.", "structure": {"cell": {"a": 20.175, "b": 5.793, "c": 7.793, "beta": 108.74}, "sites": [["Sr", "4i", 0.0944, 0, 0.4195], ["Sr", "4i", 0.1548, 0, 0.9539], ["Sr", "4i", 0.2909, 0, 0.7014], ["Sr", "4i", 0.4746, 0, 0.205], ["Pd", "2a", 0, 0, 0], ["In", "4i", 0.3199, 0, 0.2948]], "relaxed_in": "r²SCAN", "before_relaxation": {"source": "a calculated one from the Alexandria database", "space_group": "C2/m", "cell": {"a": 20.189, "b": 5.822, "c": 7.752, "beta": 107.59}, "sites": [["Sr", "4i", 0.0943, 0, 0.4244], ["Sr", "4i", 0.1527, 0, 0.9554], ["Sr", "4i", 0.2909, 0, 0.7019], ["Sr", "4i", 0.4748, 0, 0.2087], ["Pd", "2a", 0, 0, 0], ["In", "4i", 0.3175, 0, 0.2868]]}}, "values": {"formation_energy_eV_per_atom": -0.325, "energy_above_hull_meV_per_atom": 57, "cohesive_energy_eV_per_atom": 2.44, "band_gap_eV": 0.0, "states_at_fermi_level_per_eV_per_atom": 0.67, "unenhanced_sommerfeld_coefficient_mJ_per_K2_per_mol_of_atoms": 1.59, "density_g_per_cm3": 3.99, "volume_Å3_per_atom": 39.2, "magnetic_order": "ferromagnetic", "kind_of_order_is_decided_in_this_method": false, "net_moment_μB_per_formula_unit": 0.65, "dimensions_of_bonding": 3, "is_polar": false, "nearest_neighbours_Å": {"Sr–Pd": 3.21, "Sr–In": 3.4}, "neighbours": {"Sr1": "1 Pd at 3.21 Å, 2 In at 3.72 Å and 7 Sr at 3.80 to 4.18 Å", "Sr2": "1 Pd at 3.26 Å, 3 In (1 at 3.53 and 2 at 3.61 Å) and 7 Sr at 3.83 to 4.18 Å", "Sr3": "3 In (1 at 3.40 and 2 at 3.66 Å) and 8 Sr at 3.86 to 4.20 Å", "Sr4": "1 In at 3.41 Å, 2 Pd at 3.43 Å and 10 Sr (5 at 3.66 to 3.83 and 5 at 4.38 to 4.64 Å)", "Pd": "8 Sr (2 at 3.21, 2 at 3.26 and 4 at 3.43 Å) [cube]", "In": "9 Sr at 3.40 to 3.72 Å"}, "lowest_mixture_of_other_formulas": [{"formula": "Sr28In11", "space_group": "Imm2", "share_of_atoms": 0.54, "formation_energy_eV_per_atom": -0.388, "structure_is_from": "the Materials Project"}, {"formula": "Sr5Pd2In", "space_group": "I4/mcm", "share_of_atoms": 0.235, "formation_energy_eV_per_atom": -0.525, "structure_is_from": "Alexandria"}, {"formula": "Sr6Pd", "space_group": "Pnma", "share_of_atoms": 0.224, "formation_energy_eV_per_atom": -0.217, "structure_is_from": "Alexandria"}], "energy_above_that_mixture_meV_per_atom": 57}, "notes_on_the_results": {"notes": ["The magnetic order is undecided, since a rougher run with opposed spins, which are slight within the atomic spheres, ended near or below parallel spins and wasn't followed up. DFT often gives a metal weak moments that the real one lacks, so this one's may not be real."]}, "run_times": {"relaxation_and_ground_state": ["The learned potential PET-MAD, first guess at the structure, which DFT may not use (11 atoms): 9 s on 4 vCPUs (Intel Xeon).", "r²SCAN single point, 2 runs (11 atoms): 14 s (80 k-points, light settings) and 28 s (24 k-points, spin-polarised) on 4 vCPUs (AMD EPYC).", "r²SCAN single point, 8 runs (11 atoms, 80 k-points, spin-polarised, light settings): 6 to 26 s each on 16 vCPUs (AMD EPYC), summing to 2.5 min.", "r²SCAN relaxation, 5 runs (11 atoms): from 16 s (200 k-points, 3 steps) to 73 s (120 k-points, spin-polarised, 6 steps) on 16 vCPUs (AMD EPYC), summing to 3.2 min.", "r²SCAN single point with band energies (11 atoms, 200 k-points, bands at 180 k-points, spin-polarised): 56 s on 16 vCPUs (AMD EPYC).", "Together these used 1.8 vCPU-hours."]}}